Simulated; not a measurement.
{"formula": "Ti3RuO8", "space_group": "Immm", "property": "band gap", "method": {"name": "HSE06, without phonons or spin–orbit coupling", "program": "dft", "known_error": "In our one test on a magnet of a 4d or 5d metal HSE06's gap was about 2 eV wider than the measured one, and in 44 magnetic insulators of 3d metals it missed by 0.7 eV on average."}, "notes": ["Whether the gap is direct is judged in the zone of the magnetic cell, which is twice as large as the crystal's primitive cell and folds its bands.", "The remaining notes are on the crystal's structure and ground state.", "Without a U, r²SCAN can turn an insulating oxide or halide with moments into a metal.", "r²SCAN can give a metal moments that are too large, or that the real one lacks, and can choose the wrong order."], "caution": "Some of these results are doubtful; see the notes after them.", "values": {"band_gap_eV": 1.5, "gap_type": "indirect", "least_direct_gap_eV": 1.86}, "structure": {"cell": {"a": 5.95, "b": 6.478, "c": 6.536}, "sites": [["Ti", "2a", 0, 0, 0], ["Ti", "4f", 0.2461, 0.5, 0], ["Ru", "2b", 0, 0.5, 0.5], ["O", "4g", 0, 0.3064, 0], ["O", "4h", 0, 0.1983, 0.5], ["O", "8m", 0.2426, 0, 0.1994]], "relaxed_in": "r²SCAN", "starting_structure": "an ordered model of a disordered alloy, made by putting other elements into a structure from the Materials Project or the Crystallography Open Database and relaxing it with the learned potential PET-OMat"}, "ground_state": {"method": "r²SCAN", "program": "dft", "energy_above_hull_meV_per_atom": 46, "band_gap_eV": 0.0, "magnetic_order": "antiferromagnetic"}, "notes_on_the_results": {"notes": ["HSE06 can hold up moments and open a false gap in a compound of a 4d or 5d metal that is really a metal, as many ruthenates and molybdates are.", "The structure was relaxed as a metal's, since r²SCAN leaves it no gap.", "The remaining notes are on the crystal's structure and ground state.", "The ground state leaves out spin–orbit coupling, which is strong on Ru, and can change or remove the moments, and with them the order and any gap."]}, "run_times": {"this_property": ["HSE06 single point with band energies (24 atoms, 54 k-points, bands at 6 k-points, spin-polarised): 56 s on 16 vCPUs (AMD EPYC)."]}}